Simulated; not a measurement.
{"formula": "Sc2Ti4Ge3C3", "space_group": "C2/c", "property": "orbital make-up of the electronic states", "method": {"name": "r²SCAN, with Löwdin's projections of the states", "program": "our DFT code", "known_error": "In our tests on 61 crystals, our DFT code and VASP agreed within 0.05 eV on a centre and 1 point on a share nine times in ten, but another choice of orbitals often changes a share by 10 to 60% of itself, and typically moves a centre by 0.1 eV, or by 0.3 for an early metal's d and 0.7 for a metal's p."}, "notes": ["Our DFT code projects the states on free atoms' orbitals, made orthogonal by Löwdin's method, and our own script averages over energy, so counts and shares are approximate.", "A shell's centre is the mean energy of the middle 80% of its filled states, over all its element's atoms, and its marks are the means around their 10% and 90% points. Its count includes its share of the bonds, so a formally empty shell has one too.", "Energies are from the Fermi level, and states are counted down to −17 eV. A shell may have gaps between its marks, so its centre is a mean and needn't be a level. Weight in a distant band can pull a mark far out, and the centre too.", "Densities of states are of both spins, and are converged to about 5%, except beside narrow peaks and in dips. Those at the Fermi level are averaged over about 0.1 eV, so beside a steep edge they take in its tail.", "The rest of the states lies in shells that aren't named, such as most elements' outer s, or in no orbital, as between the atoms. Most metals' empty p shells aren't projected on, so their neighbours' counts and shares take in part of that weight.", "The d shell of Sc is wide enough to take in part of the neighbours' states, so its weight in the filled states and at the Fermi level can be too high."], "values": {"filled_shells": {"Sc 3d": {"electrons_per_atom": 1.8, "centre_eV": null, "lower_mark_eV": null, "upper_mark_eV": -0.4}, "Ti 3d": {"electrons_per_atom": 2.8, "centre_eV": -2.56, "lower_mark_eV": null, "upper_mark_eV": -0.5}, "Ge 4s": {"electrons_per_atom": 1.5, "centre_eV": -8.57, "lower_mark_eV": -10.9, "upper_mark_eV": -4.5}, "Ge 4p": {"electrons_per_atom": 2.9, "centre_eV": -2.95, "lower_mark_eV": null, "upper_mark_eV": -1.2}, "C 2p": {"electrons_per_atom": 3.4, "centre_eV": -3.18, "lower_mark_eV": -4.6, "upper_mark_eV": -2.1}}, "states_at_the_fermi_level_per_eV_per_atom": 0.36, "mean_states_per_eV_per_atom_in_ranges_from_the_fermi_level": {"−1.5 to 0 eV": 0.3, "−0.3 to 0 eV": 0.34, "0 to 0.3 eV": 0.35, "0 to 1.5 eV": 0.53}, "shares_at_the_fermi_level_percent": {"Ti 3d": 61, "Sc 3d": 19, "Ge 4p": 12, "C 2p": 3, "Ge 4s": 1, "the rest": 4}, "states_at_the_fermi_level_per_eV_per_atom_of_its_element": {"Sc 3d": 0.42, "Ti 3d": 0.66, "Ge 4s": 0.015, "Ge 4p": 0.17, "C 2p": 0.042}}, "structure": {"cell": {"a": 9.499, "b": 5.48, "c": 13.51, "beta": 103.63}, "sites": [["Sc", "8f", 0.0472, 0.0812, 0.899], ["Ti", "8f", 0.1115, 0.4118, 0.0839], ["Ti", "8f", 0.2244, 0.4191, 0.4161], ["Ge", "4e", 0, 0.5302, 0.25], ["Ge", "8f", 0.1938, 0.11, 0.2511], ["C", "4c", 0.25, 0.25, 0], ["C", "8f", 0.0865, 0.2598, 0.4999]], "relaxed_in": "r²SCAN", "starting_structure": "a calculated one from the Open Quantum Materials Database"}, "ground_state": {"method": "r²SCAN", "program": "our DFT code", "energy_above_hull_meV_per_atom": 77, "magnetic_order": "none"}, "notes_on_the_results": {"notes": ["Part of Sc 3d lies far down, among the s bands, which pull its lower mark down to −8.0 eV, and can pull its centre too, which comes out at −2.55 eV, so neither is given as a value.", "Part of Ti 3d lies far down, among the s bands, which pull its lower mark down to −6.9 eV, so that isn't given as a value.", "Part of Ge 4p lies far down, among the s bands, which pull its lower mark down to −7.0 eV, so that isn't given as a value.", "Within 1.5 eV of the Fermi level the density of states, per eV and atom and averaged over about 0.1 eV, is highest (0.74) at the upper end of that range. Within 1.5 eV of the Fermi level it is lowest (0.14) at −1.40 eV."]}, "run_times": {"this_property": ["Our DFT code, r²SCAN single point with density of states (24 atoms, 8×8×8 k-mesh, 14×14×14 k-mesh for the density of states): 5.1 min on 16 vCPUs (Intel Xeon)."]}}